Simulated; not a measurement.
{"formula": "ZrGe", "space_group": "Pnma", "property": "barrier to an atom's migration", "of": {"atom": "Ge", "mechanism": "interstitial", "path": "the easiest that leads in all three directions"}, "method": {"name": "r²SCAN in a supercell, on paths from nudged elastic bands in the learned potential PET-MAD", "program": "The DFT code, with UPET 0.3.1 and ASE 3.30 for the paths"}, "notes": ["The barrier is the least energy, above the lowest form of one isolated interstitial, at which the hops that were found join into one network in three directions. The energy to make the interstitial, its binding to other defects, and zero-point motion are left out.", "The supercell has 48 atoms and repeats every 8.9 Å, with the crystal's lattice held. The interstitial is neutral, since the crystal is a metal.", "The potential's own figures and the hops' lengths come from structures that the learned potential PET-MAD relaxed and DFT didn't. The potential was trained on r²SCAN.", "Within one search, any second potential only recalculates the energies, with no atom moved, and its figures aren't given here.", "The search follows a limited number of forms and hops, and can miss a lower path.", "Fixed settings of the search for hops, unless a run says otherwise: BFGS relaxes the defect's forms to 0.015 eV/Å or for 150 steps, whichever comes first. Each hop is first relaxed halfway along, in up to 5 of the roomiest ways past the atoms in between. Only hops that may bear on a barrier, and a few more, get a band, by one of those ways. Another way gets one only if its middle lies below that band's top, so a lower way can be missed. A band starts with 5 to 9 images between its ends, and has springs of 1 eV/Å² and the improved tangent. FIRE moves it to 0.3 eV/Å or for 25 steps, and then, with its top image climbing and looser limits for the others, to 0.04 eV/Å or for 80 steps. A band that passes a resting place is split there. A top image that hasn't settled is then moved on its own, by BFGS. A hop is given up if its ends relax to other places, if over 0.12 eV/Å is left on its top image, or if an atom jumps over 2.2 Å between images. In a larger cell BFGS relaxes each form and saddle to 0.01 eV/Å or for 110 steps, with a saddle kept from moving along its band. Any band still running 120 minutes into the search is stopped, and so is any relaxation at 180 minutes.", "Fixed settings of DFT's correction of a hop: it takes up to 10 quasi-Newton steps, which start from the potential's force constants and move no atom over 0.2 Å. They end once the next is predicted to change the energy by under 0.02 eV, or 0.06 after the last that is allowed, and that change is added. A saddle whose first forces reach 0.15 eV/Å (rms) is also tested by a step off it, if any step is left."], "caution": "Some of these results are doubtful; see the notes after them.", "structure": {"cell": {"a": 7.103, "b": 3.916, "c": 5.408}, "sites": [["Zr", "4c", 0.1773, 0.25, 0.1314], ["Ge", "4c", 0.0476, 0.25, 0.6531]], "relaxed_in": "r²SCAN", "starting_structure": "a calculated one from the Materials Project"}, "values": {"barrier_in_all_three_directions_eV": 1.42, "hops_calculated_in_DFT": [{"between": "two like interstitial sites", "length_Å": 2.96, "saddle_above_the_lowest_form_eV": 1.42}, {"between": "two like interstitial sites", "atoms_move_in_step": false, "atoms_move_by_Å": [2.93, 2.23], "saddle_above_the_lowest_form_eV": 1.75}, {"between": "two like interstitial sites", "length_Å": 3.6, "saddle_above_the_lowest_form_eV": 1.75}], "neighbours_of_the_moving_atom": {"at_the_limiting_saddle": "2 Zr at 2.38 Å and 2 Ge at 2.41 Å", "nearest_other_atom_there": "Zr at 3.05 Å", "nearest_Zr_there_had_they_not_moved": "1.75 Å"}, "by_the_learned_potential_alone": {"barrier_in_all_three_directions_without_size_correction_eV": null, "energies_along_the_limiting_hop_without_size_correction_eV": [0.0, 0.2, 0.84, 1.18, 0.86, 0.26, 0.02], "limiting_hop_bows_by_Å": 0.4}}, "ground_state": {"method": "r²SCAN", "program": "dft", "energy_above_hull_meV_per_atom": 0, "magnetic_order": "none"}, "notes_on_the_results": {"notes": ["As the potential relaxes it in this supercell, without DFT, the interstitial is at (0.15, 0.75, 0.03), with 2 Ge at 2.40 Å and 4 Zr at 2.47 to 2.65 Å.", "The path also needs 1 other kind of hop, with a lower saddle, which this calculation left to the potential.", "The barrier isn't corrected for the strain between the defect and its periodic copies, which is often worth 0.1 eV. The potential's correction, from a cell of 288 atoms (17.7 Å), wasn't applied, since its energies shift there against each other by up to 0.28 eV, which is more than strain would explain, so the cell's size may matter more than usual.", "On the potential's interstitial and saddle, r²SCAN found forces of 0.13 eV/Å (rms). Relaxing them in r²SCAN moved atoms by up to 0.20 Å. That took 1 step for the interstitial and 1 step for the saddle.", "Of 11 candidate hops, the potential has a finished band for 6. With no correction for the cell's size, it has the limiting hop's top at 1.18 eV. The lowest hop that this calculation left to the potential is one in which 2 atoms move together, by 2.23 and 2.21 Å, with its top at 0.56 eV. Those with no finished band include one in which 2 atoms move, by 2.93 and 2.21 Å, whose roughly relaxed middle lies at 1.95 eV.", "The easiest path, which crosses the crystal along a, takes 0.48 eV, by a calculation that rests partly on structures which only the potential relaxed.", "The potential's own barrier has no value, since the top of a hop that may decide the barrier changes from 0.56 to 0.35 eV between supercells of 48 and 288 atoms. Taken as they stand, its energies give 1.18 eV in this supercell."]}, "run_times": {"this_property": ["The learned potential PET-MAD, relaxations and nudged elastic bands for an interstitial's hops, then single points of the smaller cell in PET-OMat (49 atoms, at least 6 paths, minima and saddles relaxed again with 289 atoms): 7.6 min on 16 vCPUs (AMD EPYC).", "The learned potential PET-MAD, finite-difference Hessian to precondition DFT's steps, 4 runs (49 atoms): 28 to 52 s each on 4 vCPUs (AMD EPYC), summing to 2.5 min.", "r²SCAN single point, 8 runs (49 atoms, 60 k-points): 43 s to 2.6 min each on 16 vCPUs (AMD EPYC), summing to 11 min.", "Together these used 5.2 vCPU-hours."]}}